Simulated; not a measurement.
{"material": "amorphous Ge₁₅Te₄₅Se₄₀", "nominal_atomic_percent": {"Ge": 15.0, "Se": 40.0, "Te": 45.0}, "how_its_cells_were_made": "A learned potential (a NEP) cooled 6 melts of about 100 atoms (starting temperature 1200 K) at 0.7 K/ps, under 0.3 GPa, and another, PET-MAD, annealed them. VASP, in r²SCAN+rVV10 without spin, then relaxed each glass's atoms and volume at 0 K. The melts were cooled under a load, which was chosen to bring six trial glasses near their measured densities. So fast a quench leaves more disorder than a real glass has, and the composition may really crystallise or unmix.", "cell": "Number 4 of 6. One cell's values scatter about the glass's.", "atoms_in_the_cell": {"Ge": 15, "Se": 40, "Te": 45}, "structure": {"method": "A learned potential's quench, last relaxed in r²SCAN+rVV10 by our DFT code.", "cubic_cell_side_angstrom": 15.025, "positions_angstrom": {"Ge": [[1.47, 3.62, 8.8], [14.71, 9.14, 14.87], [3.99, 14.32, 7.66], [14.28, 10.32, 7.07], [11.76, 8.34, 5.63], [13.74, 5.59, 4.36], [3.88, 5.1, 2.28], [10.63, 2.83, 11.94], [4.42, 1.74, 9.58], [0.67, 6.96, 10.38], [13.88, 4.12, 11.22], [0.31, 5.93, 1.82], [3.86, 11.86, 5.78], [6.47, 6.88, 2.6], [11.32, 14.61, 13.24]], "Se": [[6.2, 4.44, 7.0], [13.51, 8.08, 7.2], [13.06, 14.98, 11.62], [0.84, 12.53, 10.89], [11.8, 10.65, 4.92], [5.0, 12.18, 7.84], [3.57, 3.89, 9.94], [0.92, 5.79, 8.13], [8.51, 10.33, 5.21], [11.84, 6.89, 3.75], [2.26, 5.49, 0.59], [2.78, 15.01, 9.6], [7.79, 10.22, 8.55], [13.36, 4.56, 6.45], [2.61, 9.85, 5.81], [5.92, 5.1, 1.08], [14.16, 10.79, 4.74], [5.23, 11.52, 3.88], [14.77, 2.34, 9.85], [11.21, 2.2, 9.68], [2.7, 13.94, 5.69], [12.87, 10.67, 0.05], [8.11, 2.41, 1.68], [9.87, 7.52, 6.8], [3.09, 7.49, 10.41], [12.61, 3.42, 13.12], [12.84, 11.84, 8.26], [13.82, 6.97, 0.32], [9.49, 1.09, 13.06], [5.48, 1.12, 7.5], [10.52, 12.4, 12.78], [0.65, 6.93, 3.95], [4.34, 6.93, 3.74], [14.01, 4.06, 2.54], [0.73, 5.17, 12.11], [1.78, 2.43, 6.77], [8.25, 6.15, 4.0], [8.63, 12.84, 11.45], [0.68, 9.29, 12.69], [6.56, 6.67, 9.76]], "Te": [[8.83, 4.79, 11.95], [3.38, 7.47, 12.94], [7.04, 9.09, 1.35], [6.71, 13.8, 14.34], [0.05, 1.65, 0.01], [8.19, 4.94, 8.74], [9.38, 5.69, 14.7], [4.11, 2.25, 14.88], [6.59, 13.66, 3.93], [3.96, 10.75, 12.74], [6.25, 1.25, 11.38], [3.16, 4.4, 5.84], [8.81, 12.81, 5.45], [12.72, 7.7, 11.4], [11.45, 0.94, 6.4], [2.12, 0.59, 13.5], [10.33, 3.69, 1.16], [0.98, 0.6, 2.4], [12.19, 5.55, 9.79], [5.26, 0.13, 1.22], [14.27, 10.49, 10.85], [10.04, 9.02, 8.84], [9.31, 9.73, 2.8], [1.79, 9.58, 1.34], [13.77, 14.75, 5.45], [4.85, 13.39, 12.31], [10.2, 8.73, 12.25], [3.54, 2.88, 3.56], [6.6, 9.9, 12.34], [9.3, 0.75, 3.2], [2.5, 11.99, 0.29], [7.25, 3.93, 4.75], [14.87, 13.69, 12.93], [6.06, 7.44, 13.5], [12.28, 14.57, 0.63], [11.21, 3.51, 5.46], [6.24, 8.31, 7.89], [11.01, 8.94, 14.9], [14.37, 13.89, 7.97], [9.84, 13.64, 1.56], [9.28, 13.56, 9.08], [0.54, 12.95, 2.19], [1.59, 10.09, 8.16], [8.95, 1.26, 8.93], [6.34, 3.34, 13.1]]}}, "density": {"method": "The volume that VASP's r²SCAN+rVV10 gave after the learned potential's quench.", "known_error": "It was about 4% under the measured density in 32 chalcogenide glasses and films.", "g_per_cm3": 4.89}, "thermal_conductivity": {"method": "Calculated by the harmonic theory of Allen and Feldman, in r²SCAN+rVV10 without spin, by our plane-wave PAW DFT code. That relaxed the cell's atoms again at its volume, to 0.003 eV/Å, and found its force constants by perturbation theory, at 300 eV and Γ. They were interpolated to 4×4×4 wavevectors, with the long-ranged forces of the Born charges. A mode's diffusivity sums its couplings to the others by the heat flux, and we gave that sum's delta function a Gaussian's standard deviation of 0.3 meV, which is four spacings of the lower half of the modes. The modes have Bose–Einstein statistics, and the structure is frozen at every temperature. Anharmonicity, the long free paths of sound waves, any electrons' heat and a film's interfaces are left out.", "known_error": "It usually reads low, and it failed its check on changes. For about 35 chalcogenide glasses and films at room temperature, it gave a median of about 0.75 of the measured value, and 0.6 to 1.15 for eight in ten. Most bulk selenides read about 0.7, as did Ge₂Sb₂Te₅, the best-measured film, while one laboratory's films and two Te-rich glasses mostly read high. It followed the changes among bulk Ge–Ga–Se glasses, but among like tellurides it did worse than assuming none. Other temperatures are unchecked, and many such glasses soften or crystallise below 600 K.", "at_300_k_w_per_m_k": 0.12, "along_x_y_and_z_at_300_k_w_per_m_k": [0.128, 0.115, 0.118], "by_temperature_w_per_m_k": {"100 K": 0.114, "150 K": 0.118, "200 K": 0.119, "250 K": 0.12, "300 K": 0.12, "400 K": 0.121, "500 K": 0.121, "600 K": 0.121}}, "dielectric_response": {"method": "Perturbation theory in r²SCAN+rVV10 by our DFT code, on one shifted k-point, with the ions' part from the harmonic modes at Γ. One soft mode can dominate that part in a cell.", "known_error": "These weren't checked against measurements, and defect levels in a quenched cell's gap can inflate them. In 99 chalcogenide cells the electronic constant was a median 6% above that of a method in VASP, and the static one 9%. In this cell, the program warned that the k-points may be too few for this response.", "electronic_dielectric_constant": 10.4, "static_dielectric_constant": 19.2, "mean_born_charges_e": {"Ge": 2.42, "Se": -1.08, "Te": 0.15}}, "run_times": ["r²SCAN+rVV10 relaxation, perturbation theory with a field and Allen–Feldman sums in our DFT code (100 atoms): 2,740 s on 16 vCPUs (AMD EPYC)."]}